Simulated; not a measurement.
{"formula": "Zr2ON2", "space_group": "P1", "property": "Bader charges", "method": {"name": "r²SCAN, with Bader's analysis of the density", "program": "our DFT code", "known_error": "In our tests on over 100 crystals, our DFT code's and VASP's mean charges of an element differed by 0.01 e in the median, and by about 0.3 e at most, in perchlorates, where our DFT code's match a calculation with all the electrons."}, "notes": ["Sites are numbered by element in the order of the structure's list, and are given only where an element's atoms differ by 0.05 e or more.", "A Bader charge is not an oxidation state: in a salt it's usually smaller, and in an alloy it also counts how the atoms share the space.", "Our own script averages the atoms' charges, and gives any maximum of the density on a bond between two like atoms of a non-metal or metalloid to those atoms.", "The remaining notes are on the crystal's structure and ground state.", "The gap in r²SCAN is typically 20 to 30% too narrow, by our tests."], "structure": {"cell": {"a": 8.778, "b": 8.787, "c": 8.788, "alpha": 109.43, "beta": 109.45, "gamma": 109.49}, "sites": [["Zr", "1a", 0, 0, 0], ["Zr", "1a", 0.0086, 0.5193, 0.5016], ["Zr", "1a", 0.0429, 0.2254, 0.7486], ["Zr", "1a", 0.2238, 0.695, 0.9692], ["Zr", "1a", 0.2523, 0.9665, 0.7051], ["Zr", "1a", 0.2632, 0.4754, 0.2249], ["Zr", "1a", 0.284, 0.258, 0.4652], ["Zr", "1a", 0.4683, 0.7306, 0.6819], ["Zr", "1a", 0.4986, 0.4368, 0.9308], ["Zr", "1a", 0.5101, 0.9445, 0.4347], ["Zr", "1a", 0.5323, 0.2269, 0.2615], ["Zr", "1a", 0.7156, 0.1856, 0.961], ["Zr", "1a", 0.7397, 0.9658, 0.2121], ["Zr", "1a", 0.7526, 0.4738, 0.7131], ["Zr", "1a", 0.7825, 0.7568, 0.4586], ["Zr", "1a", 0.9572, 0.7129, 0.1729], ["O", "1a", 0.0149, 0.9683, 0.7528], ["O", "1a", 0.0252, 0.0089, 0.2613], ["O", "1a", 0.2171, 0.7118, 0.2285], ["O", "1a", 0.4823, 0.2143, 0.9899], ["O", "1a", 0.5255, 0.519, 0.7291], ["O", "1a", 0.7929, 0.2456, 0.2444], ["O", "1a", 0.9762, 0.2431, 0.9714], ["O", "1a", 0.9763, 0.4265, 0.7045], ["N", "1a", 0.0291, 0.7391, 0.4437], ["N", "1a", 0.203, 0.4574, 0.4399], ["N", "1a", 0.2399, 0.2012, 0.6711], ["N", "1a", 0.2578, 0.7451, 0.7586], ["N", "1a", 0.2823, 0.2322, 0.1981], ["N", "1a", 0.2941, 0.4863, 0.9876], ["N", "1a", 0.4803, 0.9411, 0.173], ["N", "1a", 0.4917, 0.9882, 0.6867], ["N", "1a", 0.5129, 0.2054, 0.4924], ["N", "1a", 0.522, 0.7008, 0.4526], ["N", "1a", 0.7073, 0.7034, 0.1808], ["N", "1a", 0.7226, 0.9286, 0.945], ["N", "1a", 0.7435, 0.5076, 0.4793], ["N", "1a", 0.7639, 0.4377, 0.9543], ["N", "1a", 0.7898, 0.0246, 0.4901], ["N", "1a", 0.9926, 0.7476, 0.9443]], "relaxed_in": "r²SCAN", "starting_structure": "a calculated one from the Materials Project"}, "values": {"mean_charges_e": {"Zr": 2.46, "O": -1.41, "N": -1.76}, "charges_of_unlike_sites_e": {"Zr1": 2.48, "Zr2": 2.45, "Zr3": 2.5, "Zr4": 2.45, "Zr5": 2.46, "Zr6": 2.46, "Zr7": 2.45, "Zr8": 2.42, "Zr9": 2.48, "Zr10": 2.43, "Zr11": 2.43, "Zr12": 2.5, "Zr13": 2.46, "Zr14": 2.49, "Zr15": 2.43, "Zr16": 2.46}, "mean_basin_volumes_Å3": {"Zr": 10.9, "O": 13.4, "N": 15.0}}, "ground_state": {"method": "r²SCAN", "program": "our DFT code", "energy_above_hull_meV_per_atom": 0, "magnetic_order": "none"}, "run_times": {"this_property": ["Our DFT code, r²SCAN single point with Bader charges (40 atoms, 96 k-points): 35 s on 16 vCPUs (AMD EPYC)."]}}